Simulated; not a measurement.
{"formula": "SrCO3", "space_group": "Pnma", "property": "the elastic constants, and the bulk, shear and Young's moduli", "method": {"name": "small strains, starting from the crystal as relaxed in SCAN", "program": "VASP 6.6.1", "run_in": "SCAN", "as_run": ["VASP strained the relaxed crystal, in SCAN."], "by_quantity": ["bulk modulus: SCAN, Hill's mean"], "in_general": "The cell is strained slightly along each independent direction, its atoms are relaxed, and the elastic constants are read from the stresses, in the ground state's own method and magnetic order. The moduli are Hill's means for a dense polycrystal at 0 K. They say how a perfect crystal gives at first, and nothing of when it yields or breaks. Our DFT code, VASP or ABINIT gives the forces and stresses, and our own scripts fit the constants to them. Outside our DFT code they also relax the atoms, and they correct VASP's stress for its cutoff."}, "notes": ["VASP strained the relaxed crystal, in SCAN."], "structure": {"cell": {"a": 5.933, "b": 5.092, "c": 8.397}, "sites": [["Sr", "4c", 0.2431, 0.25, 0.0836], ["C", "4c", 0.0892, 0.25, 0.7416], ["O", "4c", 0.0988, 0.25, 0.589], ["O", "8d", 0.0898, 0.0317, 0.8186]], "relaxed_in": "SCAN", "starting_structure": "a measured one from the Crystallography Open Database"}, "values": {"bulk_modulus_in_GPa": 66, "shear_modulus_in_GPa": 36, "Young's_modulus_in_GPa": 91}, "notes_on_the_results": {"notes": ["Elastic constants in GPa (atoms relaxed under strains of about 1%, x along a and y in the plane of a and b): C₁₁ = 71.5, C₁₂ = 36.9, C₁₃ = 44.2, C₂₂ = 166, C₂₃ = 56.5, C₃₃ = 132, C₄₄ = 43.3, C₅₅ = 39.0, C₆₆ = 27.0.", "A polycrystal, by Hill's mean: bulk modulus 66.4 GPa, shear modulus 35.7 GPa, Young's modulus 90.8 GPa, Poisson's ratio 0.27."]}, "run_times": {"this_calculation": ["The learned potential PET-OMat, finite-difference Hessian to precondition DFT's relaxation, 7 runs (20 atoms): 11 to 13 s each on 4 vCPUs (Intel Xeon), summing to 82 s.", "VASP, SCAN relaxation in a fixed cell for the elastic constants, 7 runs (20 atoms, 72 k-points): from 6.5 min (4 steps) to 28 min (16 steps) on 16 vCPUs, summing to 2.0 h.", "Together these used 33 vCPU-hours."]}}